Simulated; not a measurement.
{"formula": "BaZn2Ga2", "space_group": "P4/nmm", "property": "Bader charges", "method": {"name": "r²SCAN, with Bader's analysis of the density", "program": "our DFT code", "known_error": "In our tests on over 100 crystals, our DFT code's and VASP's mean charges of an element differed by 0.01 e in the median, and by about 0.3 e at most, in perchlorates, where our DFT code's match a calculation with all the electrons."}, "notes": ["Sites are numbered by element in the order of the structure's list, and are given only where an element's atoms differ by 0.05 e or more.", "A Bader charge is not an oxidation state: in a salt it's usually smaller, and in an alloy it also counts how the atoms share the space.", "Our own script averages the atoms' charges, and gives any maximum of the density on a bond between two like atoms of a non-metal or metalloid to those atoms.", "Electrons between the atoms, as in an electride, count as an atom's unless the density has a maximum there."], "caution": "The crystal's structure or ground state is in some doubt; see the notes after the results.", "values": {"mean_charges_e": {"Ba": 1.21, "Zn": -0.23, "Ga": -0.37}, "charges_of_unlike_sites_e": {"Zn1": -0.15, "Zn2": -0.31, "Ga1": -0.27, "Ga2": -0.48}, "mean_basin_volumes_Å3": {"Ba": 26.1, "Zn": 19.5, "Ga": 22.3}}, "structure": {"origin_choice": 2, "cell": {"a": 4.465, "c": 11.005}, "sites": [["Ba", "2c", 0.25, 0.25, 0.2485], ["Zn", "2a", 0.75, 0.25, 0], ["Zn", "2c", 0.25, 0.25, 0.6291], ["Ga", "2b", 0.75, 0.25, 0.5], ["Ga", "2c", 0.25, 0.25, 0.8747]], "relaxed_in": "r²SCAN", "starting_structure": "a calculated one from the Alexandria database"}, "ground_state": {"method": "r²SCAN", "program": "our DFT code", "energy_above_hull_meV_per_atom": 37, "magnetic_order": "none"}, "notes_on_the_results": {"notes": ["The remaining notes are on the crystal's structure and ground state.", "Another structure of this formula, one from OQMD in space group I4/mmm, lies 15 meV per atom below the crystal."]}, "run_times": {"this_property": ["Our DFT code, r²SCAN single point with Bader charges (10 atoms, 384 k-points): 31 s on 4 vCPUs (AMD EPYC)."]}}